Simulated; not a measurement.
{"formula": "Sr2B5O9(OH)·H2O", "space_group": "P1", "property": "point defect", "of": {"defect": "Cl on O's site", "site": ["O", "1a", 0.8507, 0.2111, 0.2076]}, "method": {"name": "r²SCAN supercell at one k-point, searched from several starting structures in PBEsol, corrected for its size, and set against HSE06's band edges", "program": "VASP 6.6.1, with our DFT code for the band edges and the permittivity, and pydefect 0.10.1 for the correction"}, "notes": ["Charges from +1 to −1 were calculated, in a supercell of 126 atoms whose images lie 11.2 Å apart. There, at one mean-value k-point, away from Γ, VASP relaxed 14 defect structures with PBEsol, and then, with r²SCAN, the best at each charge that the defect held. A relaxation stops, often at its first step in the second functional, once it is predicted to gain under 4 meV more in the first or 8 meV in the second, and that gain is counted. One that runs out of steps may have up to 50 meV left. The size correction (after Kumagai and Oba) uses a static permittivity of 6.6 to 8.7 by axis. Of three sites it is on the one that is lowest at a charge of +1, by 1.78 and 1.81 eV in PBEsol. Its other charges were started only there, and on another site its levels may differ. Of the 22 sites that O has, only three were calculated.", "Only the nearest neighbours are listed, so longer bonds may be left out.", "The remaining notes are on the crystal's structure and ground state.", "The gap in r²SCAN is typically 20 to 30% too narrow, by our tests."], "caution": "Some of these results are doubtful; see the notes after them.", "values": {"stable_charges": null, "transition_levels": null, "formation_energy_with_fermi_level_at_valence_band_top_eV": null, "formation_energy_with_fermi_level_in_mid_gap_eV": null}, "structure": {"cell": {"a": 6.495, "b": 6.512, "c": 11.329, "alpha": 88.33, "beta": 86.12, "gamma": 61.37}, "sites": [["Sr", "1a", 0, 0, 0], ["Sr", "1a", 0.0033, 0.813, 0.4759], ["Sr", "1a", 0.4132, 0.9532, 0.6879], ["Sr", "1a", 0.4126, 0.4544, 0.1946], ["H", "1a", 0.925, 0.6468, 0.7259], ["H", "1a", 0.9633, 0.2597, 0.2273], ["H", "1a", 0.8685, 0.2076, 0.7617], ["H", "1a", 0.8976, 0.7481, 0.2353], ["H", "1a", 0.9232, 0.9395, 0.7349], ["H", "1a", 0.9198, 1.0316, 0.233], ["B", "1a", 0.3119, 0.3432, 0.9563], ["B", "1a", 0.353, 0.1617, 0.4163], ["B", "1a", 0.4028, 0.4138, 0.7477], ["B", "1a", 0.4158, 0.9181, 0.2393], ["B", "1a", 0.4949, 0.6029, 0.9089], ["B", "1a", 0.493, 0.4109, 0.5218], ["B", "1a", 0.5301, 0.9153, 0.0144], ["B", "1a", 0.5754, 0.7247, 0.4329], ["B", "1a", 0.8715, 0.5236, 0.9949], ["B", "1a", 0.9055, 0.3313, 0.4746], ["O", "1a", 0.0163, 0.7919, 0.2487], ["O", "1a", 0.0963, 0.3571, 0.0148], ["O", "1a", 0.1381, 0.1691, 0.4789], ["O", "1a", 0.3097, 0.3139, 0.8276], ["O", "1a", 0.3185, 0.5623, 0.9772], ["O", "1a", 0.3363, 0.1367, 0.2852], ["O", "1a", 0.3727, 0.372, 0.4266], ["O", "1a", 0.3987, 0.3584, 0.6333], ["O", "1a", 0.4004, 0.881, 0.1228], ["O", "1a", 0.4413, 0.8475, 0.9156], ["O", "1a", 0.441, 0.6571, 0.5192], ["O", "1a", 0.497, 0.5499, 0.7811], ["O", "1a", 0.5033, 0.7252, 0.3109], ["O", "1a", 0.5109, 0.1457, 0.0079], ["O", "1a", 0.5511, 0.9525, 0.4603], ["O", "1a", 0.7306, 0.4449, 0.9512], ["O", "1a", 0.7499, 0.2541, 0.5118], ["O", "1a", 0.7867, 0.7529, 0.0234], ["O", "1a", 0.8305, 0.5535, 0.4344], ["O", "1a", 0.8507, 0.2111, 0.2076], ["O", "1a", 0.8512, 0.7934, 0.6846], ["O", "1a", 0.9887, 0.0471, 0.7706]], "relaxed_in": "r²SCAN", "starting_structure": "a measured one from the Crystallography Open Database"}, "ground_state": {"method": "r²SCAN", "program": "our DFT code", "energy_above_hull_meV_per_atom": 0, "magnetic_order": "none"}, "notes_on_the_results": {"notes": ["The band edges are HSE06's, by our DFT code, 7.0 eV apart. Aligned by the mean electrostatic potential, HSE06's valence-band top lies 0.86 eV below r²SCAN's, and its conduction-band bottom 0.36 eV above r²SCAN's, whose gap is 5.73 eV with the supercell's settings. Unless it is said below, a deep level stays put while those edges move, so its depth changes by that edge's shift.", "The defect's levels aren't settled, since at a charge of 0 a run didn't finish or didn't settle.", "The study goes on without counting those runs of the defect, so none of the numbers below is settled. As the Fermi level rises through the gap, the defect's charge goes from +1 to −1. (+1/−1) lies 3.97 eV above the valence-band top and 2.99 eV below the conduction-band bottom. It takes more than one electron at once (negative U), and there the charge 0 lies 1.16 eV higher. A missing state could only deepen the donor level.", "At a charge of +1, it has 2 H at 2.02 to 2.15 Å and 1 Sr at 2.86 Å, where O had 2 H at 0.97 to 1.07 Å and 1 Sr at 2.52 Å, and lies 0.4 Å off the site, and 3 H atoms have moved 1.1 to 1.4 Å away from the defect's site. At a charge of −1, it has 2 H at 2.17 to 2.92 Å, 3 Sr at 2.93 to 3.03 Å and 1 B at 3.13 Å, where O had 2 H at 0.97 to 1.07 Å, 2 Sr at 2.52 to 2.64 Å and 1 B at 3.27 Å, and lies 1.2 Å off the site, and 2 H atoms have moved 2.0 to 2.3 Å away from the defect's site.", "Formation energy, not settled: 2.08 eV with the Fermi level in mid-gap (−1.39 eV at the valence-band top and −0.41 eV at the conduction-band bottom), under the conditions of growth that favour the defect most, with chemical potentials, counted from the elements at 0 K, of −1.73 eV for Cl and −1.72 eV for O, in equilibrium with H₂ gas at 1000 K and 1 bar, solid SrB₃O₄(OH)₃ (structure by analogy), solid Sr₂B₅O₉Cl from the Materials Project and solid SrB₂O(OH)₆·2H₂O (structure by analogy). Where the energy is below zero, the defect would form until it had moved the Fermi level.", "At a charge of 0 at least one starting structure didn't settle, or rearranged the whole cell, and is left out.", "Another form of this crystal is 4 meV per atom lower, so this one may be unstable to a distortion that this supercell can't hold."], "on_the_method": {"known_error": "Twenty donors' levels were 0.15 eV from measured ones on average, but the seven deeper than 0.1 eV were 0.4 off and the worst 1.4; formation energies were 0.5 eV off for Schottky and Frenkel pairs, nearly all in halides, and a like calculation of neutral oxygen vacancies was 0.8 eV off."}}, "run_times": {"this_property": ["Our DFT code, r²SCAN single point (42 atoms, 24 k-points): 6 s on 16 vCPUs (AMD EPYC).", "Our DFT code, HSE06 single point with band energies (42 atoms, 18 k-points, bands at 2 k-points): 2.1 min on 16 vCPUs (AMD EPYC).", "Our DFT code, r²SCAN single point with band energies (42 atoms, 60 k-points, bands at 4 k-points): 10 s on 16 vCPUs (AMD EPYC).", "Our DFT code, r²SCAN DFPT Γ-point phonons, permittivity and Born charges with their ground state (42 atoms, 24 k-points, further k-points of its own for the field's response): 2.0 min on 16 vCPUs (AMD EPYC).", "pydefect, finite-size charge corrections, 15 runs: 2 to 3 s each on 4 vCPUs, summing to 32 s.", "Its runs, timed or not, include those on the perfect crystal, and any on an element, but not those behind its hull of competing phases."]}}